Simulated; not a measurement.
{"material": "amorphous Zr₀.₆Al₀.₄O₁.₁N₀.₄₇ on GaN", "family": "amorphous insulators on GaN and silicon carbide", "design": {"channel": "GaN", "host": "Zr", "guest": "Al", "share": 0.4, "nitrogen": 0.3}, "what": "one cell of amorphous Zr₀.₆Al₀.₄O₁.₁N₀.₄₇", "formula": "Al17Zr26N21O46", "method": "Quenched from the melt with the learned potential PET-MAD, which also gave the vibrations, and relaxed with its cell in r²SCAN (our DFT code). The gap with vibrations is from one snapshot, so its difference from the gap at rest is noisy. A gap is at Γ. It passes over one filled level for every 20 anions, and up to as many empty ones that are spread over fewer than ten atoms. The optical permittivity is from r²SCAN in VASP.", "check_against_measurements": {"summary": "Barriers for holes were compared with 18 photoemission values from three groups, mostly of simple oxides on GaN. A change of insulator within one group's values was 0.63 eV off, against 1.03 eV for predicting no change, but among the metal oxides alone it was hardly better than predicting no change. Barriers for electrons failed the same check (1.6 eV off, no better than no change), and oxynitrides, the interface's own dipole and the other properties are unchecked.", "properties": {"barrier for holes": {"bar": "missed, with an error in a change of 0.63 eV, where 0.5 was allowed and predicting no change gives 1.03", "least_change_taken_as_resolved": "0.65 eV"}}, "failed": {"barrier for electrons": "an error in a change of 1.63 eV, against a bar of 0.50 and 1.60 for predicting no change"}}, "known_limit": "Against 12 measured cases on GaN and SiC, ten of this method's conduction edges were within about 0.8 eV, as often high as low. MgO's was about 3 eV too low, and that of an oxide of Al and Ti 1.5 eV too high. So a change in the barrier for electrons between insulators was no better than predicting none.", "caveats": ["By our own rule, a cell is partly crystallised if its cations' strongest Bragg peak is over half a perfect crystal's. Glassy ones have 0.15 to 0.4 of it, and some lie between.", "The hybrid's gaps of these glasses can miss those of real films by about 2 eV either way. Silica's is 9.9 eV against a measured 8.9 (Afanas'ev and Stesmans, 2000), and MgO's barriers on GaN are 2.3 eV for holes and 0.1 for electrons, against a measured 1.2 and 2.8 (Supardan and colleagues, 2019)."], "quench_ps": 14.1, "partly_crystallised": false, "density_g_cm3": 4.653, "optical_permittivity_zz": 4.779, "gap_ev": {"r2scan": 3.291, "hse06": 4.129, "dielectric_dependent_pbe0": 4.551, "dielectric_dependent_pbe0_with_vibrations": 4.314}, "cations": {"Al": {"anions_around": 4.471, "median_bond_angstrom": 1.851}, "Zr": {"anions_around": 6.038, "median_bond_angstrom": 2.131}}, "largest_force_left_ev_angstrom": 0.059, "structure_from_learned_potential": {"lattice_angstrom": [[11.124, 0.0, 0.0], [0.0, 11.124, 0.0], [0.0, 0.0, 11.124]], "sites_fractional": [["Al", 0.7244, 0.9618, 0.7154], ["O", 0.7566, 0.8626, 0.972], ["O", 0.3514, 0.7963, 0.6682], ["Zr", 0.5533, 0.6884, 0.293], ["N", 0.1206, 0.1532, 0.4414], ["Zr", 0.3505, 0.3127, 0.2415], ["O", 0.872, 0.2853, 0.4535], ["O", 0.9737, 0.8278, 0.318], ["Zr", 0.0202, 0.9305, 0.8908], ["N", 0.2522, 0.2457, 0.0888], ["O", 0.1264, 0.697, 0.1337], ["O", 0.1713, 0.6683, 0.375], ["O", 0.322, 0.3535, 0.5851], ["Zr", 0.0522, 0.3428, 0.7368], ["N", 0.845, 0.0352, 0.2808], ["Zr", 0.6626, 0.7049, 0.5789], ["Zr", 0.601, 0.3629, 0.0539], ["Zr", 0.0233, 0.0181, 0.3509], ["Zr", 0.0575, 0.5973, 0.5056], ["O", 0.9742, 0.8886, 0.0685], ["Zr", 0.7962, 0.4668, 0.4732], ["O", 0.5249, 0.0144, 0.4194], ["O", 0.146, 0.9176, 0.7402], ["Zr", 0.3393, 0.4601, 0.9376], ["O", 0.6798, 0.1679, 0.3965], ["Zr", 0.631, 0.4827, 0.7548], ["N", 0.7845, 0.5659, 0.6461], ["Al", 0.4889, 0.366, 0.5603], ["O", 0.0617, 0.5277, 0.7983], ["Zr", 0.0553, 0.6065, 0.9813], ["N", 0.7641, 0.1912, 0.0858], ["N", 0.3924, 0.5945, 0.3177], ["Zr", 0.8116, 0.9957, 0.0895], ["Zr", 0.7286, 0.6927, 0.9968], ["Zr", 0.4748, 0.7414, 0.8078], ["N", 0.912, 0.5776, 0.3742], ["Al", 0.3254, 0.2317, 0.698], ["Al", 0.5459, 0.1094, 0.0954], ["O", 0.4798, 0.3205, 0.4083], ["O", 0.3647, 0.1451, 0.3177], ["N", 0.6816, 0.112, 0.7725], ["O", 0.5438, 0.2281, 0.2016], ["Al", 0.2965, 0.1123, 0.0004], ["N", 0.8789, 0.601, 0.912], ["N", 0.3646, 0.1307, 0.848], ["Zr", 0.8089, 0.2015, 0.8796], ["Al", 0.1515, 0.0695, 0.5781], ["O", 0.9776, 0.3344, 0.9393], ["O", 0.6224, 0.9763, 0.1255], ["O", 0.1888, 0.4896, 0.0481], ["Al", 0.8455, 0.7351, 0.3334], ["Al", 0.509, 0.8625, 0.0891], ["O", 0.6665, 0.596, 0.4192], ["Al", 0.9175, 0.6055, 0.746], ["O", 0.558, 0.2014, 0.9678], ["N", 0.0084, 0.7108, 0.6461], ["Al", 0.856, 0.4473, 0.977], ["N", 0.1544, 0.96, 0.2355], ["N", 0.3229, 0.6137, 0.8388], ["N", 0.1835, 0.4005, 0.28], ["N", 0.2293, 0.5999, 0.5962], ["Zr", 0.3256, 0.9711, 0.2842], ["Zr", 0.8008, 0.228, 0.2627], ["O", 0.6635, 0.3585, 0.5789], ["O", 0.5123, 0.7589, 0.4697], ["O", 0.8773, 0.9077, 0.7456], ["Zr", 0.0916, 0.328, 0.1089], ["O", 0.9094, 0.0649, 0.942], ["Zr", 0.2316, 0.5762, 0.2343], ["Al", 0.8423, 0.5272, 0.2148], ["N", 0.3167, 0.0618, 0.6219], ["O", 0.9584, 0.4811, 0.1123], ["O", 0.0333, 0.96, 0.533], ["O", 0.4342, 0.8345, 0.228], ["O", 0.8122, 0.8037, 0.506], ["Zr", 0.1882, 0.7228, 0.7355], ["O", 0.7596, 0.4076, 0.2856], ["Al", 0.2442, 0.0383, 0.7845], ["Al", 0.9365, 0.8545, 0.6048], ["O", 0.5146, 0.4263, 0.9021], ["Al", 0.0639, 0.8311, 0.1861], ["N", 0.6289, 0.6467, 0.8361], ["Al", 0.3237, 0.4911, 0.677], ["O", 0.4014, 0.0334, 0.0973], ["O", 0.7724, 0.0232, 0.5662], ["N", 0.5952, 0.8624, 0.6734], ["O", 0.6987, 0.816, 0.3141], ["Zr", 0.0615, 0.3138, 0.411], ["O", 0.7302, 0.4932, 0.0779], ["O", 0.7361, 0.3728, 0.891], ["Zr", 0.437, 0.9331, 0.5681], ["O", 0.5779, 0.7116, 0.1089], ["O", 0.433, 0.4275, 0.1165], ["O", 0.8206, 0.6803, 0.1779], ["N", 0.035, 0.4222, 0.5664], ["Zr", 0.7666, 0.2066, 0.5942], ["O", 0.1469, 0.1748, 0.713], ["N", 0.4894, 0.5247, 0.6382], ["Al", 0.5218, 0.1745, 0.3647], ["O", 0.4614, 0.8511, 0.9405], ["O", 0.4915, 0.2599, 0.6925], ["Al", 0.5251, 0.1628, 0.8153], ["O", 0.1718, 0.0284, 0.9367], ["O", 0.3081, 0.8732, 0.4426], ["N", 0.8924, 0.2513, 0.7166], ["Zr", 0.3351, 0.6884, 0.4728], ["O", 0.2643, 0.3736, 0.7949], ["O", 0.9883, 0.2476, 0.2408], ["Zr", 0.7127, 0.973, 0.4006], ["O", 0.0901, 0.7582, 0.8956]]}, "structure_after_r2scan": {"lattice_angstrom": [[11.031, -0.101, -0.164], [-0.101, 11.369, 0.125], [-0.164, 0.125, 10.99]], "sites_fractional": [["Al", 0.7272, 0.9654, 0.7198], ["O", 0.7508, 0.8606, 0.9735], ["O", 0.3534, 0.794, 0.6661], ["Zr", 0.5505, 0.6923, 0.2904], ["N", 0.1165, 0.1499, 0.4398], ["Zr", 0.3479, 0.3097, 0.244], ["O", 0.8699, 0.2956, 0.4541], ["O", 0.9733, 0.824, 0.3198], ["Zr", 0.0213, 0.9296, 0.8934], ["N", 0.2452, 0.2477, 0.0906], ["O", 0.1234, 0.6968, 0.1369], ["O", 0.1676, 0.6621, 0.3782], ["O", 0.3151, 0.3395, 0.5725], ["Zr", 0.0559, 0.3428, 0.7406], ["N", 0.8464, 0.0363, 0.2855], ["Zr", 0.6627, 0.7086, 0.5888], ["Zr", 0.6003, 0.365, 0.058], ["Zr", 0.0272, 0.012, 0.351], ["Zr", 0.0543, 0.5929, 0.5097], ["O", 0.9731, 0.8875, 0.0705], ["Zr", 0.7793, 0.4698, 0.4695], ["O", 0.526, 0.0104, 0.4159], ["O", 0.1509, 0.9142, 0.7457], ["Zr", 0.3398, 0.4724, 0.9371], ["O", 0.6828, 0.1621, 0.4021], ["Zr", 0.6264, 0.481, 0.7523], ["N", 0.7838, 0.5623, 0.6423], ["Al", 0.488, 0.3577, 0.5581], ["O", 0.059, 0.5271, 0.8013], ["Zr", 0.0563, 0.608, 0.9822], ["N", 0.7697, 0.1844, 0.0849], ["N", 0.3897, 0.6018, 0.3186], ["Zr", 0.8128, 0.9956, 0.0904], ["Zr", 0.7301, 0.6921, 0.9908], ["Zr", 0.4754, 0.7509, 0.8122], ["N", 0.9061, 0.5752, 0.3743], ["Al", 0.3221, 0.2254, 0.6961], ["Al", 0.5487, 0.1116, 0.0936], ["O", 0.4839, 0.3139, 0.406], ["O", 0.3647, 0.1424, 0.3185], ["N", 0.6812, 0.1131, 0.7729], ["O", 0.5531, 0.2227, 0.2037], ["Al", 0.2926, 0.1215, 0.0021], ["N", 0.8772, 0.6027, 0.9091], ["N", 0.3636, 0.1367, 0.8503], ["Zr", 0.8115, 0.2032, 0.8833], ["Al", 0.1519, 0.0695, 0.5803], ["O", 0.974, 0.3371, 0.9432], ["O", 0.6239, 0.9799, 0.1212], ["O", 0.1892, 0.4909, 0.0498], ["Al", 0.8446, 0.7306, 0.3268], ["Al", 0.5196, 0.861, 0.084], ["O", 0.6605, 0.5975, 0.4162], ["Al", 0.917, 0.6042, 0.745], ["O", 0.5597, 0.2095, 0.9679], ["N", 0.0086, 0.7091, 0.6459], ["Al", 0.8541, 0.4499, 0.9733], ["N", 0.1568, 0.9572, 0.2351], ["N", 0.3225, 0.6344, 0.8627], ["N", 0.1861, 0.3968, 0.2833], ["N", 0.2302, 0.6015, 0.6026], ["Zr", 0.3325, 0.9717, 0.2757], ["Zr", 0.7974, 0.2265, 0.2644], ["O", 0.6635, 0.3545, 0.5824], ["O", 0.5154, 0.7574, 0.4727], ["O", 0.8801, 0.9042, 0.7489], ["Zr", 0.0873, 0.3311, 0.1099], ["O", 0.907, 0.0606, 0.9385], ["Zr", 0.2268, 0.5732, 0.238], ["Al", 0.8392, 0.525, 0.2118], ["N", 0.3183, 0.056, 0.625], ["O", 0.9577, 0.4835, 0.1128], ["O", 0.0358, 0.9569, 0.536], ["O", 0.4421, 0.839, 0.2219], ["O", 0.8064, 0.8079, 0.515], ["Zr", 0.1898, 0.7231, 0.7409], ["O", 0.7499, 0.404, 0.2752], ["Al", 0.2515, 0.0321, 0.7896], ["Al", 0.9389, 0.8526, 0.6093], ["O", 0.5157, 0.4381, 0.9056], ["Al", 0.0651, 0.8281, 0.1893], ["N", 0.6301, 0.6533, 0.8156], ["Al", 0.3153, 0.4741, 0.6545], ["O", 0.4002, 0.0445, 0.0987], ["O", 0.7774, 0.0254, 0.5709], ["N", 0.5964, 0.8672, 0.6738], ["O", 0.704, 0.8163, 0.3101], ["Zr", 0.0632, 0.3111, 0.4153], ["O", 0.7291, 0.4965, 0.0693], ["O", 0.7358, 0.3716, 0.8872], ["Zr", 0.4371, 0.9337, 0.5679], ["O", 0.5759, 0.7108, 0.1007], ["O", 0.4363, 0.423, 0.1202], ["O", 0.8195, 0.6767, 0.1728], ["N", 0.0474, 0.419, 0.5698], ["Zr", 0.7703, 0.2055, 0.5923], ["O", 0.1516, 0.1775, 0.7083], ["N", 0.4819, 0.5103, 0.6321], ["Al", 0.5242, 0.1705, 0.3639], ["O", 0.4655, 0.8681, 0.9348], ["O", 0.4881, 0.2596, 0.6927], ["Al", 0.526, 0.1643, 0.8166], ["O", 0.1723, 0.0305, 0.9378], ["O", 0.3116, 0.8703, 0.4374], ["N", 0.8977, 0.2484, 0.7187], ["Zr", 0.3344, 0.6914, 0.4757], ["O", 0.2665, 0.3853, 0.789], ["O", 0.9829, 0.2575, 0.2429], ["Zr", 0.7154, 0.9678, 0.4052], ["O", 0.0844, 0.7587, 0.8958]]}, "run_times": ["r²SCAN and HSE06 on the channel's crystal in our DFT code (4 atoms): 11 s on 16 vCPUs (Intel Xeon).", "melt, quench and vibrations of the glass with PET-MAD, 6 runs (110 atoms): 2,442 to 2,514 s each on 4 vCPUs (AMD EPYC).", "r²SCAN relaxation of the glass in our DFT code, 6 runs (110 atoms): 165 to 437 s each on 16 vCPUs (AMD EPYC).", "levels of the glass in our DFT code, once with HSE06 and twice with dielectric-dependent PBE0, 6 runs (110 atoms): 210 to 384 s each on 16 vCPUs (AMD EPYC, Intel Xeon).", "melt and quench of the insulator on the channel with PET-MAD, 10 runs (291 atoms): 692 to 2,044 s each on 16 vCPUs (AMD EPYC, Intel Xeon).", "r²SCAN relaxation of the stack in our DFT code, 10 runs (381 atoms): 351 to 694 s each on 16 vCPUs (AMD EPYC, Intel Xeon)."]}